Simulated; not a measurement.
{"formula": "TiS3", "space_group": "P2_1/m", "property": "the optical frequencies, with the atoms that move in each", "method": {"name": "lattice dynamics at Γ, starting from the crystal as relaxed in r²SCAN+rVV10", "program": "our DFT code", "run_in": "r²SCAN+rVV10", "as_run": ["Our DFT code calculated the vibrations at Γ from displacements in r²SCAN+rVV10, for the relaxed crystal."], "in_general": "The harmonic frequencies at the zone centre of the primitive cell are calculated in the ground state's own method and magnetic order, for a metal or an insulator. They leave out the longitudinal shift, anharmonicity and the rest of the zone, so they can't show that a crystal is stable. Against 15 or more crystals' measurements, r²SCAN's and HSE06's highest frequency was typically 2 or 3% off, more if soft. Our DFT code gives the force constants, or VASP the forces on displaced atoms, from which our own scripts take them. The scripts impose the crystal's symmetry and the acoustic sum rule, and find the modes."}, "notes": ["Our DFT code calculated the vibrations at Γ from displacements in r²SCAN+rVV10, for the relaxed crystal."], "values": {"lowest_optical_vibration_at_Γ_in_cm⁻¹": 86, "highest_vibration_at_Γ_without_the_longitudinal_shift_in_cm⁻¹": 569}, "structure": {"cell": {"a": 4.996, "b": 3.402, "c": 8.818, "beta": 97.44}, "sites": [["Ti", "2e", 0.2155, 0.25, 0.3476], ["S", "2e", 0.0293, 0.25, 0.822], ["S", "2e", 0.6227, 0.25, 0.8254], ["S", "2e", 0.7381, 0.25, 0.4498]], "relaxed_in": "r²SCAN+rVV10", "starting_structure": "a measured one from the Crystallography Open Database"}, "notes_on_the_results": {"notes": ["Optical vibrations at Γ in cm⁻¹, each with the element that has the largest share of its kinetic energy: 86 (100% S), 87 (88% S), 93 (100% S), 105 (93% S), 119 (70% S), 127 (64% S), 178 (71% S), 207 (99% S), 215 (99% S), 223 (98% S), 269 (68% Ti), 275 (66% Ti), 298 (95% S), 300 (85% S), 303 (66% S), 308 (68% S), 329 (58% Ti), 371 (50% S), 402 (50% Ti), 565 (98% S), 569 (98% S). In a polar crystal these are the transverse frequencies.", "Each element's frequency in cm⁻¹, if one of its atoms moved in every primitive cell, all in step, with the other atoms held, as a root mean square over sites and directions: Ti 267 and S 276. That leaves out the forces between an atom and its own copies, the nearest 3.4 Å away, so an atom that moved alone could be far faster. The root mean square of all the frequencies at Γ, with the three acoustic ones as zero, is 274 cm⁻¹."]}, "run_times": {"this_calculation": ["Our DFT code, r²SCAN+rVV10 finite-difference Γ-point phonons with their ground state (8 atoms, 288 k-points): 3.4 min on 16 vCPUs (AMD EPYC)."]}}